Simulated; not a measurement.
{"formula": "SrCaZnAsP", "space_group": "Cmc2_1", "property": "effective masses", "method": {"name": "r²SCAN without spin–orbit coupling or phonons, as the bare bands' conductivity masses, averaged over each edge's carriers at 300 K", "program": "The DFT code and BoltzTraP2 26.3.1", "known_error": "In our tests against HSE06 with spin–orbit coupling, r²SCAN's mean masses were 8% off for the electrons of 12 semiconductors and 13% off for the holes of nine, which were mostly too light."}, "notes": ["A carrier's mass is the harmonic mean over directions.", "The distance to the next band is the least at one k-point, among the states within 0.1 eV of the edge.", "Coordinates of k are in the reciprocal axes of the conventional cell.", "The remaining notes are on the crystal's structure and ground state.", "The gap in r²SCAN is typically 20 to 30% too narrow, by our tests."], "structure": {"cell": {"a": 4.223, "b": 16.565, "c": 6.88}, "sites": [["Sr", "4a", 0, 0.1988, 0], ["Ca", "4a", 0, 0.0244, 0.2975], ["Zn", "4a", 0, 0.4095, 0.1443], ["As", "4a", 0, 0.1642, 0.5471], ["P", "4a", 0, 0.443, 0.5058]], "relaxed_in": "r²SCAN", "starting_structure": "a calculated one from the Open Quantum Materials Database"}, "values": {"electron_mass_mₑ": 0.36, "electron_masses_by_direction_mₑ": {"along a": 0.17, "along c": 0.72, "along b": 1.1}, "electron_density_of_states_mass_mₑ": 0.49, "effective_density_of_conduction_states_at_300_K_per_cm3": 8.7e+18, "conduction_bottom_at": "zone-boundary point k = (0, 1, 0)", "distance_to_the_next_conduction_band_eV": 1.06, "hole_mass_mₑ": 0.54, "hole_masses_by_direction_mₑ": {"along a": 0.41, "along c": 0.54, "along b": 0.78}, "hole_density_of_states_mass_mₑ": 0.67, "effective_density_of_valence_states_at_300_K_per_cm3": 1.4e+19, "valence_top_at": "Γ", "distance_to_the_next_valence_band_eV": 0.0}, "ground_state": {"method": "r²SCAN", "program": "dft", "energy_above_hull_meV_per_atom": 0, "magnetic_order": "none"}, "run_times": {"this_property": ["r²SCAN single point with band energies (10 atoms, 48 k-points, bands at 51 k-points): 32 s on 4 vCPUs (AMD EPYC).", "r²SCAN single point with band energies, 5 runs (10 atoms, 48 k-points): from 15 s to 17 s (both of those: bands at 320 k-points) on 16 vCPUs (AMD EPYC), summing to 82 s.", "BoltzTraP2, band interpolation and Boltzmann transport (10 atoms, 5 bands, 639 irreducible k-points): 20 s on 4 vCPUs (AMD EPYC).", "Together these used 25 vCPU-minutes."]}}